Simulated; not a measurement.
{"formula": "CoRh2GeO6", "space_group": "R3", "property": "relaxed structure and formation energy", "method": {"name": "r²SCAN+U (U = 2.3 eV on Co)", "program": "dft", "known_error": "On oxides and halides with a U in our tests, it missed measured formation enthalpies by 0.03 eV per atom and volumes by 1% on average. Its competing phases and elements may have used any of our builds. Put on one zero, their energies agreed within 0.13 meV per atom in nine of ten, but about one magnetic run in fifty ended in another state."}, "notes": ["A learned potential took the relaxation's first steps, and DFT finished it. No distortion of lower symmetry was looked for, except any that an order of spins or orbitals brings, so the crystal may be unstable against one.", "The hull is built from a list of measured and predicted phases of these elements, in the same method. Most of those were relaxed by a learned potential and then loosely by DFT, which in a few left the potential's cell as it was.", "The energies of the metals with a U, and of O₂, F₂ and Cl₂, each have a shift that is fitted to measured formation enthalpies.", "A label such as Rh1 counts that element's sites, in the structure's order.", "Our list of phases has no other structure of this formula, so none was compared.", "In our tests on oxides, the gap in r²SCAN with a U missed measured ones by 0.5 eV on average, and was about as often too wide as too narrow.", "r²SCAN+U can choose the wrong magnetic order, or give one to a crystal that really has none."], "caution": "Some of these results are doubtful; see the notes after them.", "values": {"formation_energy_eV_per_atom": -1.319, "energy_above_hull_meV_per_atom": 31, "band_gap_eV": 1.61, "gap_is_direct": false, "least_direct_gap_eV": 1.67, "density_g_per_cm3": 7.04, "volume_Å3_per_atom": 10.23, "magnetic_order": "ferromagnetic", "kind_of_order_is_decided_in_this_method": false, "net_moment_μB_per_formula_unit": 3.0, "dimensions_of_bonding": 3, "is_polar": true, "nearest_neighbours_Å": {"Ge–O": 1.87, "Co–O": 2.0, "Rh–O": 2.04}, "neighbours": {"Co": "6 O (3 at 2.00 and 3 at 2.23 Å) [CoO₆ octahedron, uneven bonds, angles 78 to 103°]", "Rh1": "6 O at 2.04 Å [RhO₆ octahedron, angles 80 to 102°]", "Rh2": "6 O (3 at 2.04 and 3 at 2.07 Å) [RhO₆ octahedron, angles 77 to 99°]", "Ge": "6 O (3 at 1.87 and 3 at 1.97 Å) [GeO₆ octahedron, angles 81 to 101°]", "O1": "1 Ge at 1.97 Å, 1 Co at 2.00 Å and 2 Rh at 2.04 Å", "O2": "1 Ge at 1.87 Å, 2 Rh at 2.04 and 2.07 Å and 1 Co at 2.23 Å"}, "shortest_distances_of_other_pairs_Å": {"Rh–Ge": 2.72, "Co–Rh": 2.79, "Co–Ge": 3.66, "Rh–Rh": 3.7}, "lowest_mixture_of_other_formulas": [{"formula": "CoRh2O4", "space_group": "Fd-3m", "share_of_atoms": 0.7, "formation_energy_eV_per_atom": -1.107, "structure_is_from": "the Materials Project"}, {"formula": "GeO2", "space_group": "P4_2/mnm", "share_of_atoms": 0.3, "formation_energy_eV_per_atom": -1.917, "structure_is_from": "the Materials Project"}], "energy_above_that_mixture_meV_per_atom": 31}, "structure": {"cell": {"a": 5.083, "c": 13.714}, "sites": [["Co", "3a", 0, 0, 0], ["Rh", "3a", 0, 0, 0.2037], ["Rh", "3a", 0, 0, 0.7062], ["Ge", "3a", 0, 0, 0.5076], ["O", "9b", 0.0024, 0.7115, 0.6033], ["O", "9b", 0.0066, 0.3606, 0.7788]], "relaxed_in": "r²SCAN+U (U = 2.3 eV on Co)", "before_relaxation": {"source": "a calculated one from the Alexandria database", "space_group": "R3", "cell": {"a": 5.144, "c": 13.901}, "sites": [["Co", "3a", 0, 0, 0], ["Rh", "3a", 0, 0, 0.203], ["Rh", "3a", 0, 0, 0.7048], ["Ge", "3a", 0, 0, 0.5057], ["O", "9b", 0.0042, 0.7108, 0.602], ["O", "9b", 0.0092, 0.3627, 0.7767]]}}, "notes_on_the_results": {"notes": ["Another state ties with parallel spins, which are shown by convention.", "The lowest orders that were compared lie within 1 meV per magnetic atom of each other, so in this method the crystal would order only below about 10 K, if at all, unless other pairs of spins couple more strongly.", "Through its 6 O, Co shares a face with 1 Rh, edges with 3 Rh, and corners with 3 Rh and 6 Ge. Through its 6 O, Rh1 shares a face with 1 Co, edges with 3 Ge, and corners with 3 Co and 6 Rh (Rh–O–Rh 128 to 133°). Through its 6 O, Rh2 shares a face with 1 Ge, edges with 3 Co, and corners with 6 Rh (Rh–O–Rh 128 to 133°) and 3 Ge. Through its 6 O, Ge shares a face with 1 Rh, edges with 3 Rh, and corners with 6 Co and 3 Rh.", "The formation energy is relative to Co's fitted energy, fcc Rh, diamond Ge and O₂'s fitted energy.", "The magnetic order is undecided, since the lowest states are too close to rank with confidence.", "The gap depends on the order: in r²SCAN+U and on the same k-points, another state, with opposed spins and no net moment, has a gap that is 0.05 eV wider.", "Occupations of the d shells' natural orbitals, out of 1 for each spin, with U = 2.3 eV on Co: Co, majority 1.00 × 3, 0.99 × 2 and minority 0.99 × 2, 0.12 × 2, 0.05.", "The electrons with a U may settle in several states, and this is the lowest that a search found in this cell.", "The band gap is indirect, from a point near k = (0, 0, 1.12) to the zone-boundary point k = (0, 0.5, 1). Both edges of the gap belong to the majority spin. The least direct gap within one spin lies at the zone-boundary point k = (0, 0.5, 1). Here k is in the reciprocal axes of the conventional cell."]}, "run_times": {"relaxation_and_ground_state": ["The learned potential PET-OMat, first guess at the structure, which DFT may not use (10 atoms): 16 s on 4 vCPUs (AMD EPYC).", "r²SCAN+U single point, 10 runs: from 6 s (10 atoms, 98 k-points, light settings) to 15 s (20 atoms, 49 k-points, spin-polarised, light settings) on 4 vCPUs (AMD EPYC), summing to 1.8 min.", "r²SCAN+U single point, 5 runs (spin-polarised): from 11 s (10 atoms, 432 k-points) to 20 s (20 atoms, 256 k-points) on 16 vCPUs (AMD EPYC), summing to 72 s.", "r²SCAN+U search for the lowest filling of the orbitals, 2 runs (10 atoms, 3×3×3 k-mesh, spin-polarised, light settings): 8 to 37 s each on 4 vCPUs (AMD EPYC).", "r²SCAN+U relaxation (10 atoms, 98 k-points, spin-polarised, 6 steps): 10 s on 16 vCPUs (AMD EPYC).", "r²SCAN+U single point with band energies, 3 runs (10 atoms, 8×8×8 k-mesh, spin-polarised): from 12 s (bands at 29 k-points) to 15 s (bands at 90 k-points) on 16 vCPUs (AMD EPYC), summing to 40 s.", "Together these used 44 vCPU-minutes."]}}